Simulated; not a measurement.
{"formula": "CrRhPt", "space_group": "C2/m", "property": "altermagnetism and spin splitting", "method": {"name": "r²SCAN", "program": "dft", "known_error": "Its classing of a given order agreed with a second analysis for all 137 antiferromagnets in our tests, so it is as sure as the calculated order and structure."}, "notes": ["These values belong to the calculated collinear order, which may well not be the real one, and another order would have others.", "The values leave out spin–orbit coupling.", "The remaining notes are on the crystal's structure and ground state.", "r²SCAN puts the magnetic metals Cr, Fe and Co too low in energy beside many of their compounds, so one that has been made can seem unstable, most of all where that element is among its competing phases.", "r²SCAN can give a metal moments that are too large, or that the real one lacks, and can choose the wrong order.", "r²SCAN's large moments on Cr made several metals' volumes over 5% too large in our tests."], "caution": "The crystal's structure or ground state is in some doubt; see the notes after the results.", "values": {"is_altermagnet": false, "largest_spin_moment_within_a_sphere_μB": 2.6}, "structure": {"cell": {"a": 11.694, "b": 2.713, "c": 5.431, "beta": 103.44}, "sites": [["Cr", "4i", 0.0005, 0, 0.2589], ["Rh", "4i", 0.3395, 0, 0.4204], ["Pt", "4i", 0.341, 0, 0.9191]], "relaxed_in": "r²SCAN", "starting_structure": "a calculated one from the Alexandria database"}, "ground_state": {"method": "r²SCAN", "program": "dft", "energy_above_hull_meV_per_atom": 33, "magnetic_order": "antiferromagnetic"}, "notes_on_the_results": {"notes": ["In the calculated order, spins are opposed in all of the Cr–Cr pairs at 2.62 Å and in all at 2.71 Å. The real crystal's pattern can be another.", "It isn't an altermagnet, since a translation takes one spin's atoms to the other's, which makes the two spins' bands the same at every k-point. None of the orders that were searched is one.", "The remaining notes are on the crystal's structure and ground state.", "Another structure of this formula, one from our own calculations in space group Cmcm, lies 14 meV per atom below the crystal."]}}